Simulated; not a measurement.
{"formula": "YSc3Zn8", "space_group": "P3m1", "property": "Bader charges", "method": {"name": "r²SCAN, with Bader's analysis of the density", "program": "our DFT code", "known_error": "In our tests on over 100 crystals, our DFT code's and VASP's mean charges of an element differed by 0.01 e in the median, and by about 0.3 e at most, in perchlorates, where our DFT code's match a calculation with all the electrons."}, "notes": ["Sites are numbered by element in the order of the structure's list, and are given only where an element's atoms differ by 0.05 e or more.", "A Bader charge is not an oxidation state: in a salt it's usually smaller, and in an alloy it also counts how the atoms share the space.", "Our own script averages the atoms' charges, and gives any maximum of the density on a bond between two like atoms of a non-metal or metalloid to those atoms.", "Electrons between the atoms, as in an electride, count as an atom's unless the density has a maximum there."], "structure": {"cell": {"a": 5.282, "c": 8.498}, "sites": [["Y", "1a", 0, 0, 0], ["Sc", "1a", 0, 0, 0.3811], ["Sc", "1b", "1/3", "2/3", 0.4919], ["Sc", "1b", "1/3", "2/3", 0.8649], ["Zn", "1c", "2/3", "1/3", 0.4363], ["Zn", "1c", "2/3", "1/3", 0.9341], ["Zn", "3d", 0.4956, 0.5044, 0.1893], ["Zn", "3d", 0.8368, 0.1632, 0.6812]], "relaxed_in": "r²SCAN", "starting_structure": "a calculated one from the Alexandria database"}, "values": {"mean_charges_e": {"Y": 1.49, "Sc": 1.43, "Zn": -0.72}, "charges_of_unlike_sites_e": {"Zn1": -0.67, "Zn2": -0.77, "Zn3": -0.72, "Zn4": -0.73}, "mean_basin_volumes_Å3": {"Y": 16.1, "Sc": 12.7, "Zn": 18.9}}, "ground_state": {"method": "r²SCAN", "program": "our DFT code", "energy_above_hull_meV_per_atom": 47, "magnetic_order": "none"}, "run_times": {"this_property": ["Our DFT code, r²SCAN single point with Bader charges (12 atoms, 450 k-points): 50 s on 4 vCPUs (AMD EPYC)."]}}